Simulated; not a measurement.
{"formula": "Sc3RuPt2", "space_group": "P-3m1", "property": "optical response and colour of a metal", "method": {"name": "r²SCAN", "program": "dft", "known_error": "In our tests on 21 metals, its reflectance near 633 nm missed the measured one by 4 percentage points in the median, but by 19 to 28 in copper, TiN and AuAl₂, and in an earlier test by 38 in VN."}, "notes": ["The spectrum is that of independent particles, without local fields or spin–orbit coupling. The free electrons' damping isn't calculated, but taken as 0.1 eV. The transitions between bands are smeared by 0.1 eV, and their lifetimes, which would smooth peaks and dips, are left out.", "A reflectance is a flat surface's at normal incidence, and the colour is that of its mirror reflection in daylight. They and ε are means over polarisations. The film is free-standing and has that mean ε, and the sunlight is AM1.5G. The sphere is far smaller than the wavelength, and a value for a range is a mean over photon energy. The dip is the lowest clear local minimum from 390 to 750 nm, and its place is only rough.", "The lowest plasmon is taken as the first energy at which ε₁ rises through zero with an ε₂ under 2, or under 5 if that zero is sharp. The strongest peak of energy loss can lie far higher. Over 8 eV ε₁ often grazes zero, so the plasmon can be many eV wide, and another zero could have counted. Its energy hasn't been tested against measurement."], "caution": "The crystal's structure or ground state is in some doubt; see the notes after the results.", "values": {"unscreened_plasma_energy_of_free_electrons_eV": 5.67, "polarisation_of_plasmon_and_onset": "none, as they are those of the mean ε", "lowest_plasmon_eV": 11.89, "interband_onset_eV": null, "reflectance_percent": {"450 nm": 36, "550 nm": 37, "633 nm": 52, "650 nm": 55}, "permittivity_at_633_nm": {"ε1": -4.0, "ε2": 8.7}, "dip_in_reflectance": {"wavelength_nm": 480, "reflectance_percent": 36}, "interband_ε2": {"0.5 eV": 90, "0.75 eV": 24, "1 eV": 17, "1.25 eV": 14, "1.5 eV": 12, "2 eV": 8.1, "3 eV": 10, "5 eV": 12}, "plasmonic_quality_−ε1/ε2_at_633_nm": 0.45, "colour_CIELAB": {"L*": 69, "a*": 9, "b*": 4, "C*": 10}, "sunlight_absorbed_by_an_opaque_piece_percent": 39, "daylight_through_a_10_nm_film_percent": 45, "width_of_hyperbolic_range_eV": 0.0, "absorption_of_a_small_sphere_in_water_um2_per_um3": {"400 to 700 nm": 21, "700 to 1350 nm": 6.6}, "mean_interband_ε2_from_800_to_2500_nm": 24}, "structure": {"cell": {"a": 4.593, "c": 5.628}, "sites": [["Sc", "1a", 0, 0, 0], ["Sc", "2d", "1/3", "2/3", 0.3373], ["Ru", "1b", 0, 0, 0.5], ["Pt", "2d", "1/3", "2/3", 0.8275]], "relaxed_in": "r²SCAN", "starting_structure": "a calculated one from the Alexandria database"}, "ground_state": {"method": "r²SCAN", "program": "dft", "energy_above_hull_meV_per_atom": 36, "magnetic_order": "none"}, "notes_on_the_results": {"notes": ["The free electrons' plasma energy is 5.67 eV (5.7 across c and 5.6 along c). The mean ε₁ first rises through zero at 2.20 eV, but with an ε₂ of 8.1 that is too damped to count as a plasmon. The lowest zero that is sharp, or has little loss, is the plasmon at 11.89 eV.", "Up to 8 eV, the mean ε₂ of the transitions between bands has a local peak of 13 at 4.7 eV. It is already over 1 at 0.3 eV, the lowest energy that is looked at, so no onset is given. A clear window, in which it stays under 1 just above the plasmon, is looked for only where the plasmon lies under 5 eV.", "Between 0.5 and 5 eV, a small sphere of it in water absorbs with its most prominent peak at 2.08 eV, where its cross-section for each volume is 26 μm² per μm³ and ε is −1.9 + 7.9i for the polarisation that absorbs most. By 5 eV that cross-section has risen further, to 40. The sphere's plasmon needs ε₁ near −3.5 and a small ε₂.", "From 4.83 eV to 5.10 eV, ε₁ is negative for one polarisation and positive for another. But to count as hyperbolic it has to be larger in size than ε₂ in both, and no such range is 0.05 eV wide. Within that stretch it comes nearest at 4.96 eV, where ε is −0.33 + 12i across c and 0.88 + 12i along c.", "The remaining notes are on the crystal's structure and ground state.", "Another structure of this formula, one from Alexandria in space group P4/mmm, lies 29 meV per atom below the crystal."]}, "run_times": {"this_property": ["r²SCAN single point with independent-particle optics (6 atoms, 800 k-points, 105 bands, k·p interpolation between the k-points): 88 s on 4 vCPUs (Intel Xeon)."]}}